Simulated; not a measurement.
{"formula": "Rb2PuBr4", "space_group": "C2/m", "property": "band gap", "method": {"name": "HSE06, without phonons or spin–orbit coupling", "program": "dft", "known_error": "We have no test on such magnets, and in our tests on four magnetic dioxides of actinides HSE06 missed the measured gap by 0.3 eV on average."}, "notes": ["The least direct gap is taken within one spin.", "HSE06 with spin–orbit coupling isn't set up here for magnets.", "Spin–orbit coupling, which is left out, splits a partly filled f shell, and may change this gap markedly.", "Coordinates of k are in the reciprocal axes of the conventional cell.", "The remaining notes are on the crystal's structure and ground state.", "A partly filled 5f shell has several states in r²SCAN, and a calculation can end in one that is up to 0.1 eV per atom above the lowest, with another gap and another ranking of the magnetic orders. In our tests, r²SCAN's volumes for metals with moments on plutonium ran from 6% too small to 10% too large. In our tests, r²SCAN put plutonium's dihalides, Pu₂Cl₅ and Pu₂Br₅ 50 to 150 meV per atom below mixtures of the metal and the trihalide. That is doubtful, since a study of the phase diagram of Pu and PuCl₃ found no lower chloride (Los Alamos report LADC-5728).", "The ground state's moments on plutonium are the spins alone, without the orbital moments that spin–orbit coupling brings. The real moments on plutonium, and their order, may be quite different, and in many such metals they vanish.", "DFT can miss strong correlation in the 5f bands of plutonium, so the real states at the Fermi level may be quite different.", "Without a U, r²SCAN+rVV10 can turn an insulating oxide or halide with moments into a metal.", "r²SCAN+rVV10 can give a metal moments that are too large, or that the real one lacks, and can choose the wrong order."], "caution": "The crystal's structure or ground state is in some doubt; see the notes after the results.", "values": {"band_gap_eV": 0.89, "gap_type": "indirect", "valence_top_at": "Γ", "conduction_bottom_at": "zone-boundary point k = (1, 0, 0)", "least_direct_gap_eV": 0.96, "least_direct_gap_at": "zone-boundary point k = (1, 0, 0)", "band_gap_with_spin_orbit_eV": null}, "structure": {"cell": {"a": 13.634, "b": 4.406, "c": 9.224, "beta": 116.28}, "sites": [["Rb", "4i", 0.3474, 0, 0.3251], ["Pu", "2a", 0, 0, 0], ["Br", "4i", 0.0661, 0, 0.3533], ["Br", "4i", 0.3375, 0, 0.9364]], "relaxed_in": "r²SCAN+rVV10", "starting_structure": "a calculated one from the Alexandria database"}, "ground_state": {"method": "r²SCAN+rVV10", "program": "dft", "energy_above_hull_meV_per_atom": 21, "band_gap_eV": 0.0, "band_gap_with_spin_orbit_eV": 0.0, "magnetic_order": "ferromagnetic", "kind_of_order_is_decided_in_this_method": false}, "notes_on_the_results": {"notes": ["Both edges belong to the majority spin.", "The structure was relaxed as a metal's, since r²SCAN+rVV10 leaves it no gap.", "The remaining notes are on the crystal's structure and ground state.", "The magnetic order is undecided, since the lowest states are too close to rank with confidence.", "Spin–orbit coupling takes the ground state's density of states at the Fermi level from 0.09 to 0.11 per eV per atom."]}, "run_times": {"this_property": ["HSE06 single point with band energies, 3 runs (7 atoms, 72 k-points, bands at 7 k-points, spin-polarised): 6.0 to 9.0 min each on 16 vCPUs (Intel Xeon), summing to 22 min.", "PBEsol+U single point, 2 runs (7 atoms, 15 k-points, spin-polarised): 9 to 24 s each on 4 vCPUs (Intel Xeon).", "PBEsol+U search for the lowest filling of the orbitals (7 atoms, 15 k-points, spin-polarised, light settings): 31 s on 4 vCPUs (Intel Xeon).", "Together these used 5.9 vCPU-hours."]}}